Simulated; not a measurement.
{"formula": "Sr2Pd4BiAs3", "space_group": "P-4m2", "property": "plasma frequency and Fermi velocity", "method": {"name": "r²SCAN", "program": "The DFT code and BoltzTraP2 26.3.1", "known_error": "In our tests on 28 metals, its plasma frequencies missed the measured ones by 13% in the median and were mostly too high, most of all in the magnets Fe and FeSn, at 1.7 and 2.6 times the measured."}, "notes": ["BoltzTraP2 interpolated the bands from 654 irreducible k-points. The sums over the Fermi surface are at 300 K, without spin–orbit coupling. The plasma frequency is Drude's, unscreened. All electrons are taken to have one mean free path λ, which isn't calculated. Correlations that make electrons heavier are left out."], "structure": {"cell": {"a": 4.478, "c": 10.61}, "sites": [["Sr", "2g", 0, 0.5, 0.2337], ["Pd", "1a", 0, 0, 0], ["Pd", "1b", 0.5, 0.5, 0], ["Pd", "2g", 0, 0.5, 0.6467], ["Bi", "1c", 0.5, 0.5, 0.5], ["As", "1d", 0, 0, 0.5], ["As", "2g", 0, 0.5, 0.8786]], "relaxed_in": "r²SCAN", "starting_structure": "a calculated one from the Alexandria database"}, "values": {"plasma_frequency_eV": 3.82, "rms_fermi_velocity_1e5_m_per_s": 5.17, "resistivity_times_mean_free_path_1e-16_ohm_m2": 18.7, "lowest_plasma_frequency_eV": 3.01, "highest_plasma_frequency_eV": 4.17, "resistivity_times_mean_free_path_along_best_axis_1e-16_ohm_m2": 15.6, "resistivity_times_mean_free_path_along_worst_axis_1e-16_ohm_m2": 30.8}, "ground_state": {"method": "r²SCAN", "program": "dft", "energy_above_hull_meV_per_atom": 66, "magnetic_order": "none"}, "notes_on_the_results": {"notes": ["The plasma frequency is 4.17 eV in the ab plane and 3.01 along c, with a root mean square of 3.82. On their own k-mesh, these sums have 0.45 states per eV and atom at the Fermi level.", "The resistivity times λ is 15.6 × 10⁻¹⁶ Ω m² in the ab plane and 30.8 along c, with a harmonic mean of 18.7."]}, "run_times": {"this_property": ["r²SCAN single point with band energies (10 atoms, 200 k-points, bands at 50 k-points): 31 s on 4 vCPUs (AMD EPYC).", "r²SCAN single point with band energies, 6 runs (10 atoms, 200 k-points): from 16 s (bands at 252 k-points) to 42 s (bands at 320 k-points) on 16 vCPUs (AMD EPYC), summing to 3.1 min.", "BoltzTraP2, band interpolation and Boltzmann transport, 4 runs (10 atoms, 5 bands): from 3 s (50 irreducible k-points) to 6 s (654 irreducible k-points) on 4 vCPUs (AMD EPYC), summing to 16 s.", "Together these used 53 vCPU-minutes."]}}